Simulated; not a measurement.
{"formula": "Pt2Te3", "space_group": "R-3m", "property": "vacancy", "of": {"defect": "Te vacancy", "site": ["Te", "6c", 0, 0, 0.3585], "charge": 0}, "method": {"name": "r²SCAN+rVV10 supercell, relaxed in a fixed cell", "program": "dft", "known_error": "In 25 pure metals the vacancy's energy was 0.3 eV from the measured one on average and up to 1.1 eV off; no alloy or metallic compound was checked, and of magnetic compounds only two oxides, whose O vacancies were 0.3 and 0.9 eV too high."}, "notes": ["It is in a supercell of 80 atoms that repeats every 10.6 Å.", "In the compound the chemical potential of Te is at most its element's, and wherever it is lower, the vacancy costs less by as much.", "An element's sites are numbered in the order in which the structure lists them.", "The values leave out spin–orbit coupling."], "values": {"formation_energy_with_its_atom_put_in_its_element_eV": 2.05, "the_same_with_no_atom_moved_eV": 2.33, "element_as": "trigonal Te (space group P3_121)", "change_of_net_moment_muB": 0.0}, "structure": {"cell": {"a": 4.012, "c": 51.682}, "sites": [["Pt", "6c", 0, 0, 0.0514], ["Pt", "6c", 0, 0, 0.1526], ["Te", "6c", 0, 0, 0.255], ["Te", "6c", 0, 0, 0.3585], ["Te", "6c", 0, 0, 0.4626]], "relaxed_in": "r²SCAN+rVV10", "starting_structure": "a calculated one from the Materials Project"}, "ground_state": {"method": "r²SCAN+rVV10", "program": "dft", "energy_above_hull_meV_per_atom": 0, "magnetic_order": "none"}, "notes_on_the_results": {"notes": ["Of the sites that DFT relaxed, the cheapest is Te2.", "Relaxing moves the nearest atoms: 3 Pt by 0.05 Å outwards on average.", "The final run's finer k-points raised the vacancy's energy by 0.12 eV, which is included. A learned potential (PET-OMat) gave DFT its first guesses, and found no other low minimum by pushing the atoms around this vacancy. Also relaxed: Te1, 0.03 eV higher (its largest move is Te's 0.10 Å); Te3, 0.37 eV higher (its largest move is Te's 0.29 Å). Part of that comparison is only on the relaxation's coarser k-points.", "The remaining notes are on the crystal's structure and ground state.", "The crystal's relaxation began in space group C2/m with 10 atoms in the primitive cell, and ended within 0.03 Å of the higher symmetry of space group R-3m."]}, "run_times": {"this_property": ["The learned potential PET-OMat, relaxations of a supercell with a vacancy (79 atoms, 3 defect positions): 47 s on 16 vCPUs (AMD EPYC).", "r²SCAN+rVV10 relaxation in a fixed cell, 4 runs (8 k-points): from 80 s (80 atoms, 4 steps) to 2.1 min (79 atoms, 4 steps) on 16 vCPUs (AMD EPYC), summing to 7.0 min.", "r²SCAN+rVV10 single point, 12 runs: from 32 s (10 atoms, 768 k-points) to 9.0 min (79 atoms, 96 k-points) on 16 vCPUs (AMD EPYC), summing to 37 min.", "r²SCAN+rVV10 single point (10 atoms, 64 k-points): 17 s on 4 vCPUs (AMD EPYC).", "Together these used 12 vCPU-hours.", "Its runs, timed or not, include those on the perfect crystal, but not any shared ones behind its element's energy."]}}